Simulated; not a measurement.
{"formula": "CaSe", "space_group": "Fm-3m", "property": "the elastic constants, and the bulk, shear and Young's moduli", "method": {"name": "small strains, starting from the crystal as relaxed in vdW-DF2", "program": "VASP 6.6.1", "run_in": "vdW-DF2", "as_run": ["VASP strained the relaxed crystal, in vdW-DF2."], "in_general": "The cell is strained slightly along each independent direction, its atoms are relaxed, and the elastic constants are read from the stresses, in the ground state's own method and magnetic order. The moduli are Hill's means for a dense polycrystal at 0 K. They say how a perfect crystal gives at first, and nothing of when it yields or breaks. Our DFT code, VASP or ABINIT gives the forces and stresses, and our own scripts fit the constants to them. Outside our DFT code they also relax the atoms, and they correct VASP's stress for its cutoff."}, "notes": ["VASP strained the relaxed crystal, in vdW-DF2."], "values": {"bulk_modulus_in_GPa": 46, "shear_modulus_in_GPa": 32, "Young's_modulus_in_GPa": 78}, "structure": {"cell": {"a": 6.049}, "sites": [["Ca", "4a", 0, 0, 0], ["Se", "4b", 0.5, 0.5, 0.5]], "relaxed_in": "vdW-DF2", "starting_structure": "a measured one from the Crystallography Open Database"}, "notes_on_the_results": {"notes": ["Elastic constants in GPa (atoms relaxed under strains of about 1%): C₁₁ = 99.8, C₁₂ = 19.5, C₄₄ = 27.6.", "A polycrystal, by Hill's mean: bulk modulus 46.2 GPa, shear modulus 32.1 GPa, Young's modulus 78.2 GPa, Poisson's ratio 0.22."]}, "run_times": {"this_calculation": ["The learned potential PET-OMat, finite-difference Hessian to precondition DFT's relaxation, 2 runs (2 atoms): 1 s each on 4 vCPUs (AMD EPYC).", "VASP, vdW-DF2 relaxation in a fixed cell for the elastic constants, 2 runs (2 atoms, 7×7×7 k-mesh, 1 step): 18 s each on 16 vCPUs (AMD EPYC).", "Together these used 9.7 vCPU-minutes."]}}